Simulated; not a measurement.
{"series": "Core levels after adsorption of compounds of C on bare Cu(111)", "what_changes": "the ligands", "about": "These values are gathered from the members' own records, and the series may have further members that aren't given here. A pair of members is compared in the methods that have both. The methods disagree on it if two put it in opposite orders, each by more than any stated margin, and it's otherwise too close to tell if one is within that margin. Signs are counted likewise. A percentage is null where the mean size is within the margin. Agreement between methods doesn't show that they're right.", "quantities": [{"quantity": "Cl 2p3/2 binding energy from the Fermi level, in eV", "methods_and_checks": ["Plane-wave PAW DFT in VASP 6.6.1, as the difference of total energies with and without a core hole, corrected on a surface for the hole's periodic images. Each functional takes the same structure, which r²SCAN+rVV10 in our DFT code relaxed, mostly from a learned potential's proposal. Each element's binding energies are tied to one measured line, so the functionals' agreement on their size shows little, and it's their changes between members that test them. The runs have a frozen core, and on our test molecules r²SCAN's 2p shifts of Al, Si, P and S were on average 6 to 7% larger than all-electron PySCF's, by up to 0.6 eV, and some metals' were off by as large a share or more. A small shift whose initial- and final-state parts nearly cancel can be off by a larger one. A member with unlike atoms of an element gives the sort that its note names. Unless the quantity names an element, that atom can be of another element from one member to the next, as the one that binds comes first. Outside metals each face has its own zero, its vacuum level, so a change of binding energy between faces includes that of their potentials, and spectra wouldn't show it as it stands. Members can differ in their site and coverage, and their own records have the known errors."], "members": [{"member": "CH3Cl", "note": "2p3/2 of Cl in CH3Cl, bonded to C, and to Cu of the surface", "r²SCAN": 200.14, "RPBE": 200.12, "PBEsol": 200.06}, {"member": "CCl4", "note": "2p3/2 of Cl in CCl4, bonded to C, and to Cu of the surface; its sort is unchecked against measurements", "r²SCAN": 199.91, "RPBE": 199.87, "PBEsol": 199.91}], "agreement": {"margin": 0.1, "all methods": {"on_each_member's_sign": {"agree": 2, "disagree": 0}, "on_each_pair's_order": {"agree": 1, "disagree": 0}}, "RPBE against r²SCAN": {"on_each_member's_sign": {"agree": 2, "disagree": 0}, "on_each_pair's_order": {"agree": 1, "disagree": 0}, "mean_difference": -0.03, "mean_absolute_difference_as_percent_of_the_mean_size": 0.0, "mean_absolute_difference_in_changes_between_members_as_percent_of_their_mean_size": 8.7}, "PBEsol against r²SCAN": {"on_each_member's_sign": {"agree": 2, "disagree": 0}, "on_each_pair's_order": {"agree": 1, "disagree": 0}, "mean_difference": -0.04, "mean_absolute_difference_as_percent_of_the_mean_size": 0.0, "mean_absolute_difference_in_changes_between_members_as_percent_of_their_mean_size": 34.8}}}, {"quantity": "shift of the named atom's line from the free molecule's, in eV", "methods_and_checks": ["Plane-wave PAW DFT in VASP 6.6.1, as the difference of total energies with and without a core hole, corrected on a surface for the hole's periodic images. Each functional takes the same structure, which r²SCAN+rVV10 in our DFT code relaxed, mostly from a learned potential's proposal. Each element's binding energies are tied to one measured line, so the functionals' agreement on their size shows little, and it's their changes between members that test them. The runs have a frozen core, and on our test molecules r²SCAN's 2p shifts of Al, Si, P and S were on average 6 to 7% larger than all-electron PySCF's, by up to 0.6 eV, and some metals' were off by as large a share or more. A small shift whose initial- and final-state parts nearly cancel can be off by a larger one. A member with unlike atoms of an element gives the sort that its note names. Unless the quantity names an element, that atom can be of another element from one member to the next, as the one that binds comes first. Outside metals each face has its own zero, its vacuum level, so a change of binding energy between faces includes that of their potentials, and spectra wouldn't show it as it stands. Members can differ in their site and coverage, and their own records have the known errors."], "members": [{"member": "CH3Cl", "note": "2p3/2 of Cl in CH3Cl, bonded to C, and to Cu of the surface; counted from free CH3Cl's Cl bonded to C", "r²SCAN": -1.25, "RPBE": -1.53, "PBEsol": -1.34}, {"member": "CH3I", "note": "3d5/2 of I in CH3I, bonded to C, and to 2 Cu of the surface; counted from free CH3I's I bonded to C; its sort is unchecked against measurements", "r²SCAN": -1.27, "RPBE": -1.56, "PBEsol": -1.32}, {"member": "CCl4", "note": "2p3/2 of Cl in CCl4, bonded to C, and to Cu of the surface; counted from free CCl4's Cl bonded to C; its sort is unchecked against measurements", "r²SCAN": -2.1, "RPBE": -2.28, "PBEsol": -2.02}, {"member": "CF3I", "note": "3d5/2 of I in CF3I, bonded to C, and to 3 Cu of the surface; counted from free CF3I's I bonded to C; its sort is unchecked against measurements", "r²SCAN": -2.59, "RPBE": -2.73, "PBEsol": -2.48}], "agreement": {"margin": 0.1, "all methods": {"on_each_member's_sign": {"agree": 4, "disagree": 0}, "on_each_pair's_order": {"agree": 5, "disagree": 0, "too_close_to_tell": 1}}, "RPBE against r²SCAN": {"on_each_member's_sign": {"agree": 4, "disagree": 0}, "on_each_pair's_order": {"agree": 5, "disagree": 0, "too_close_to_tell": 1}, "mean_difference": -0.222, "mean_absolute_difference_as_percent_of_the_mean_size": 12.3, "mean_absolute_difference_in_changes_between_members_as_percent_of_their_mean_size": 11.3}, "PBEsol against r²SCAN": {"on_each_member's_sign": {"agree": 4, "disagree": 0}, "on_each_pair's_order": {"agree": 5, "disagree": 0, "too_close_to_tell": 1}, "mean_difference": 0.0125, "mean_absolute_difference_as_percent_of_the_mean_size": 4.6, "mean_absolute_difference_in_changes_between_members_as_percent_of_their_mean_size": 15.1}}}, {"quantity": "C 1s binding energy from the Fermi level, in eV", "methods_and_checks": ["Plane-wave PAW DFT in VASP 6.6.1, as the difference of total energies with and without a core hole, corrected on a surface for the hole's periodic images. Each functional takes the same structure, which r²SCAN+rVV10 in our DFT code relaxed, mostly from a learned potential's proposal. Each element's binding energies are tied to one measured line, so the functionals' agreement on their size shows little, and it's their changes between members that test them. The runs have a frozen core, and on our test molecules r²SCAN's 2p shifts of Al, Si, P and S were on average 6 to 7% larger than all-electron PySCF's, by up to 0.6 eV, and some metals' were off by as large a share or more. A small shift whose initial- and final-state parts nearly cancel can be off by a larger one. A member with unlike atoms of an element gives the sort that its note names. Unless the quantity names an element, that atom can be of another element from one member to the next, as the one that binds comes first. Outside metals each face has its own zero, its vacuum level, so a change of binding energy between faces includes that of their potentials, and spectra wouldn't show it as it stands. Members can differ in their site and coverage, and their own records have the known errors."], "members": [{"member": "CH3Cl", "note": "1s of C in CH3Cl, bonded to 3 H and Cl", "r²SCAN": 285.81, "RPBE": 285.72, "PBEsol": 285.66}, {"member": "CH3I", "note": "1s of C in CH3I, bonded to 3 H and I; its sort is unchecked against measurements", "r²SCAN": 284.27, "RPBE": 284.25, "PBEsol": 284.29}, {"member": "CCl4", "note": "1s of C in CCl4, bonded to 4 Cl; its sort is unchecked against measurements", "r²SCAN": 288.45, "RPBE": 288.3, "PBEsol": 288.52}, {"member": "CF3I", "note": "1s of C in CF3I, bonded to 3 F and I; its sort is unchecked against measurements", "r²SCAN": 289.54, "RPBE": 289.43, "PBEsol": 289.62}], "agreement": {"margin": 0.1, "all methods": {"on_each_member's_sign": {"agree": 4, "disagree": 0}, "on_each_pair's_order": {"agree": 6, "disagree": 0}}, "RPBE against r²SCAN": {"on_each_member's_sign": {"agree": 4, "disagree": 0}, "on_each_pair's_order": {"agree": 6, "disagree": 0}, "mean_difference": -0.0925, "mean_absolute_difference_as_percent_of_the_mean_size": 0.0, "mean_absolute_difference_in_changes_between_members_as_percent_of_their_mean_size": 2.2}, "PBEsol against r²SCAN": {"on_each_member's_sign": {"agree": 4, "disagree": 0}, "on_each_pair's_order": {"agree": 6, "disagree": 0}, "mean_difference": 0.005, "mean_absolute_difference_as_percent_of_the_mean_size": 0.0, "mean_absolute_difference_in_changes_between_members_as_percent_of_their_mean_size": 4.0}}}, {"quantity": "shift from the substrate's own line, of a surface atom that the species has changed, in eV", "methods_and_checks": ["Plane-wave PAW DFT in VASP 6.6.1, as the difference of total energies with and without a core hole, corrected on a surface for the hole's periodic images. Each functional takes the same structure, which r²SCAN+rVV10 in our DFT code relaxed, mostly from a learned potential's proposal. Each element's binding energies are tied to one measured line, so the functionals' agreement on their size shows little, and it's their changes between members that test them. The runs have a frozen core, and on our test molecules r²SCAN's 2p shifts of Al, Si, P and S were on average 6 to 7% larger than all-electron PySCF's, by up to 0.6 eV, and some metals' were off by as large a share or more. A small shift whose initial- and final-state parts nearly cancel can be off by a larger one. A member with unlike atoms of an element gives the sort that its note names. Unless the quantity names an element, that atom can be of another element from one member to the next, as the one that binds comes first. Outside metals each face has its own zero, its vacuum level, so a change of binding energy between faces includes that of their potentials, and spectra wouldn't show it as it stands. Members can differ in their site and coverage, and their own records have the known errors."], "members": [{"member": "CH3Cl", "note": "2p3/2 of surface Cu bonded to 9 Cu, and to Cl of the species", "r²SCAN": -0.23, "RPBE": -0.24, "PBEsol": -0.24}, {"member": "CH3I", "note": "2p3/2 of surface Cu bonded to 9 Cu, and to I of the species; its sort is unchecked against measurements", "r²SCAN": -0.11, "RPBE": -0.12, "PBEsol": -0.12}, {"member": "CCl4", "note": "2p3/2 of surface Cu bonded to 9 Cu, and to Cl of the species; its sort is unchecked against measurements", "r²SCAN": -0.17, "RPBE": -0.18, "PBEsol": -0.19}, {"member": "CF3I", "note": "2p3/2 of surface Cu bonded to 9 Cu, and to I of the species; its sort is unchecked against measurements", "r²SCAN": -0.07, "RPBE": -0.07, "PBEsol": -0.08}], "agreement": {"margin": 0.1, "all methods": {"on_each_member's_sign": {"agree": 3, "disagree": 0, "too_close_to_tell": 1}, "on_each_pair's_order": {"agree": 2, "disagree": 0, "too_close_to_tell": 4}}, "RPBE against r²SCAN": {"on_each_member's_sign": {"agree": 3, "disagree": 0, "too_close_to_tell": 1}, "on_each_pair's_order": {"agree": 2, "disagree": 0, "too_close_to_tell": 4}, "mean_difference": -0.0075, "mean_absolute_difference_as_percent_of_the_mean_size": 5.2, "mean_absolute_difference_in_changes_between_members_as_percent_of_their_mean_size": null}, "PBEsol against r²SCAN": {"on_each_member's_sign": {"agree": 3, "disagree": 0, "too_close_to_tell": 1}, "on_each_pair's_order": {"agree": 2, "disagree": 0, "too_close_to_tell": 4}, "mean_difference": -0.0125, "mean_absolute_difference_as_percent_of_the_mean_size": 8.6, "mean_absolute_difference_in_changes_between_members_as_percent_of_their_mean_size": null}}}, {"quantity": "I 3d5/2 binding energy from the Fermi level, in eV", "methods_and_checks": ["Plane-wave PAW DFT in VASP 6.6.1, as the difference of total energies with and without a core hole, corrected on a surface for the hole's periodic images. Each functional takes the same structure, which r²SCAN+rVV10 in our DFT code relaxed, mostly from a learned potential's proposal. Each element's binding energies are tied to one measured line, so the functionals' agreement on their size shows little, and it's their changes between members that test them. The runs have a frozen core, and on our test molecules r²SCAN's 2p shifts of Al, Si, P and S were on average 6 to 7% larger than all-electron PySCF's, by up to 0.6 eV, and some metals' were off by as large a share or more. A small shift whose initial- and final-state parts nearly cancel can be off by a larger one. A member with unlike atoms of an element gives the sort that its note names. Unless the quantity names an element, that atom can be of another element from one member to the next, as the one that binds comes first. Outside metals each face has its own zero, its vacuum level, so a change of binding energy between faces includes that of their potentials, and spectra wouldn't show it as it stands. Members can differ in their site and coverage, and their own records have the known errors."], "members": [{"member": "CH3I", "note": "3d5/2 of I in CH3I, bonded to C, and to 2 Cu of the surface; its sort is unchecked against measurements", "r²SCAN": 620.57, "RPBE": 620.54, "PBEsol": 620.51}, {"member": "CF3I", "note": "3d5/2 of I in CF3I, bonded to C, and to 3 Cu of the surface; its sort is unchecked against measurements", "r²SCAN": 620.17, "RPBE": 620.18, "PBEsol": 620.19}], "agreement": {"margin": 0.1, "all methods": {"on_each_member's_sign": {"agree": 2, "disagree": 0}, "on_each_pair's_order": {"agree": 1, "disagree": 0}}, "RPBE against r²SCAN": {"on_each_member's_sign": {"agree": 2, "disagree": 0}, "on_each_pair's_order": {"agree": 1, "disagree": 0}, "mean_difference": -0.01, "mean_absolute_difference_as_percent_of_the_mean_size": 0.0, "mean_absolute_difference_in_changes_between_members_as_percent_of_their_mean_size": 10.0}, "PBEsol against r²SCAN": {"on_each_member's_sign": {"agree": 2, "disagree": 0}, "on_each_pair's_order": {"agree": 1, "disagree": 0}, "mean_difference": -0.02, "mean_absolute_difference_as_percent_of_the_mean_size": 0.0, "mean_absolute_difference_in_changes_between_members_as_percent_of_their_mean_size": 20.0}}}]}